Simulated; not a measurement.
{"property": "how strain changes a point defect's energies", "host": "orthorhombic NiSi", "formula": "NiSi", "defect": "S on a site of Ni", "symbol": "S_Ni", "method": "Plane-wave PAW DFT, in a supercell of 96 sites with 4×4×4 k-points, Methfessel–Paxton smearing of 0.2 eV and the defect's own symmetry, at 0 K and without vibrations, dispersion or spin–orbit coupling. It started on that site and was rattled and relaxed, and no other site was searched. PBEsol relaxed the atoms to 0.005 eV/Å without strain, and to 0.01 at each strain of the series. r²SCAN and RPBE each moved the atoms again, without strain. Each method has its own lattice and elastic constants, and its cutoff's middle is 390 eV in PBEsol, 570 eV in r²SCAN and 390 eV in RPBE. Each relaxed cell was searched for lower electronic states of that symmetry. A strained one starts from the unstrained structure and magnetic order, so another form may come lower under strain. Dipoles come from the stress less the perfect supercell's, averaged over the defect's own symmetry.", "known_error": "On about 4×4×4 k-points the main method (PBEsol, or RPBE in Fe, Co and Ni) missed 63 measured volumes of solutes and vacancies in elemental metals by just over 25% of their mean size on average, with every clear sign right, which narrowly fails a mark that was set beforehand. It was worst in iron and for both vacancies that were checked, whose contractions came out about twice the measured ones. No compound was checked. The series' departures from straight lines depend on the k-mesh, and are unsure.", "definitions": "Strain and stress are positive in tension. The conventional cell's a lies along x and its b in the plane of x and y, and tensors are listed as xx, yy, zz, yz, xz and xy. The elastic dipole is minus the formation energy's slope in the strain, with the atoms' chemical potentials fixed. The relaxation volume is that energy's slope in the pressure, where 1 Å³ is 6.24 meV/GPa. It's the crystal's change of volume at a fixed number of sites. An atom's listed neighbours are only its nearest, and may leave out bonds that are over about a tenth longer. Under biaxial strain the crystal is a film on the named plane with a free face, and under uniaxial stress a bar along the named direction with free sides, both by linear elasticity.", "notes": ["In this host the slopes under biaxial strain or uniaxial stress depend on the k-mesh, and are rough. In four repeats on a finer k-mesh in this host, a slope under biaxial strain or uniaxial stress moved by 12 to 43% of its record's largest.", "At a biaxial strain of -2% in PBEsol, the defect may have changed its form, as an atom moved 0.46 Å and its energy is 19 meV lower than the stresses account for."], "host_crystal": {"space_group": "Pnma", "a_b_c_Å": {"PBEsol": [5.099, 3.359, 5.511], "r²SCAN": [5.111, 3.345, 5.568], "RPBE": [5.213, 3.378, 5.667]}, "volume_per_atom_Å3": {"PBEsol": 11.8, "r²SCAN": 11.9, "RPBE": 12.48}, "bulk_modulus_GPa": {"PBEsol": 182, "r²SCAN": 179, "RPBE": 156}, "elastic_constants_in_PBEsol_GPa": {"C11": 294, "C12": 178, "C13": 100, "C22": 244, "C23": 165, "C33": 246, "C44": 119, "C55": 142, "C66": 141}}, "structure_in_PBEsol": {"point_group_within_0.04_Å": "m", "in_words": "One S has 2 Si at 2.21 Å, 1 Ni at 2.24 Å and 2 Si at 2.41 to 2.46 Å, and lies 0.55 Å from a site of Ni, which in the perfect crystal has 6 neighbours at a mean 2.33 Å.", "nearest_atoms_Å": ["S 0.00 0.00 0.00", "Si -0.64 -1.88 0.98", "Si -0.64 1.88 0.98", "Ni -2.23 0.00 0.28", "Si -1.22 0.00 -2.08", "Si 1.33 0.00 2.06"]}, "Bader_charges_and_volumes_in_PBEsol": "S -1.32 e and 17.1 Å³; the perfect host's Ni -0.57 e and 12.2 Å³; the perfect host's Si +0.57 e and 11.4 Å³", "elastic_dipole_eV": {"PBEsol": [9.1, 13.6, 12.1, 0.0, -1.1, 0.0], "r²SCAN": [11.2, 14.5, 13.3, 0.0, -1.9, 0.0], "RPBE": [9.3, 12.4, 11.7, 0.0, -0.9, 0.0]}, "relaxation_volume_Å3": {"PBEsol": 9.9, "r²SCAN": 11.5, "RPBE": 11.4}, "slopes_of_the_formation_energy": {"meV_per_%_of_biaxial_strain": {"(0 0 1)": {"PBEsol": -96, "r²SCAN": -127, "RPBE": -100}}, "meV_per_%_of_strain_under_uniaxial_stress": {"[1 0 0]": {"PBEsol": 4, "r²SCAN": -12, "RPBE": -3}}}, "agreement_of_the_methods": "Each of the defect's volumes and slopes has 3 methods. Of the 3 that aren't close to zero, they differ on the sign of 1 (the uniaxial slope for the defect on [1 0 0]), and their range is a median 24% of the largest size.", "series_in_PBEsol": {"hydrostatic_pressure": {"volume_change_%": [-1.5, 0.0, 1.5], "pressure_GPa": [2.82, 0.0, -2.63], "defect": {"change_in_formation_energy_meV": [168, 0, -169], "mean_distance_from_S_to_its_4_nearest_Si_Å": [2.313, 2.323, 2.334]}}, "biaxial_strain_on_(0 0 1)": {"strain_%": [-2.0, -1.0, 0.0, 1.0, 2.0], "stress_GPa": [-6.68, -3.2, 0.0, 2.91, 5.59], "volume_change_per_unit_strain": 0.92, "defect": {"change_in_formation_energy_meV": [74, 72, 0, -116, -258], "mean_distance_from_S_to_its_4_nearest_Si_Å": [2.342, 2.321, 2.323, 2.334, 2.35]}}, "uniaxial_stress_along_[1 0 0]": {"strain_%": [-1.0, 0.0, 1.0], "stress_GPa": [-1.74, 0.0, 1.46], "volume_change_per_unit_strain": 0.32, "defect": {"change_in_formation_energy_meV": [-7, 0, -2], "mean_distance_from_S_to_its_4_nearest_Si_Å": [2.326, 2.323, 2.322]}}}, "run_times": ["PBEsol relaxation, in the DFT code (96 atoms): 23 s on 32 vCPUs (AMD EPYC).", "PBEsol relaxation and search for lower states of the perfect supercell, in the DFT code (96 atoms): 40 s on 32 vCPUs (AMD EPYC).", "PBEsol relaxation and search for lower states, in the DFT code, 2 runs (96 atoms): 326 to 368 s each on 32 vCPUs (AMD EPYC 9755).", "PBEsol relaxations and searches for lower states under strain of the perfect supercell, in the DFT code, 3 runs (96 atoms): 86 to 167 s each on 32 vCPUs (AMD EPYC).", "PBEsol relaxations and searches for lower states under strain, in the DFT code, 3 runs (96 atoms): 649 to 676 s each on 32 vCPUs (AMD EPYC, AMD EPYC 9755, Intel Xeon).", "r²SCAN relaxation and search for lower states of the perfect supercell, in the DFT code (96 atoms): 93 s on 32 vCPUs (AMD EPYC).", "r²SCAN relaxation and search for lower states, in the DFT code (96 atoms): 600 s on 32 vCPUs (Intel Xeon).", "RPBE relaxation and search for lower states of the perfect supercell, in the DFT code (96 atoms): 44 s on 32 vCPUs (AMD EPYC).", "RPBE relaxation and search for lower states, in the DFT code (96 atoms): 163 s on 32 vCPUs (AMD EPYC)."]}